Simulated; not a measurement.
{"formula": "C18H3BF12", "space_group": "Aea2", "property": "relaxed structure and formation energy", "method": {"name": "r²SCAN+rVV10", "program": "dft", "known_error": "On molecular and organic crystals with hydrogen in our tests, none with a Hubbard U, it put 14 formation energies 0.1 eV per atom below their measured enthalpies, and made volumes 5% too small, on average. Its competing phases and elements may have used any of our builds. Put on one zero, their energies agreed within 0.13 meV per atom in nine of ten, but about one magnetic run in fifty ended in another state."}, "notes": ["The hull is built from a list of measured and predicted phases of these elements, in the same method. Most of those were relaxed by a learned potential and then loosely by DFT, which in a few left the potential's cell as it was.", "The cohesive energy is relative to free atoms, and not to free molecules.", "An organic compound can lie far above the hull and still keep, since its bonds change only over high barriers.", "The groups are judged by their atoms' distances, and leave out bonds to metals.", "A label such as C1 counts that element's sites, in the structure's order.", "The formation energy is relative to graphite, H₂ molecules, α-rhombohedral B and F₂ molecules.", "Our list of phases has no other structure of this formula, so none was compared.", "In a crystal of molecules, the gap in r²SCAN+rVV10 was typically 35 to 45% narrower than by G₀W₀ in our tests."], "caution": "Some of these results are doubtful; see the notes after them.", "values": {"formation_energy_eV_per_atom": -0.664, "energy_above_hull_meV_per_atom": 436, "cohesive_energy_eV_per_atom": 5.45, "band_gap_eV": 2.31, "gap_is_direct": true, "least_direct_gap_eV": 2.31, "density_g_per_cm3": 1.99, "volume_Å3_per_atom": 11.26, "magnetic_order": "none", "covalent_groups_of_non_metals_per_formula_unit": {"C18H3BF12": 1}, "dimensions_of_bonding": 0, "is_polar": true, "nearest_neighbours_Å": {"C–H": 1.08, "C–F": 1.34, "C–C": 1.38, "C–B": 1.56}, "neighbours": {"C1 and C8": "1 H at 1.08 Å and 2 C at 1.38 Å (C–C–C 117 to 118°)", "C2 and C7": "2 C at 1.40 Å (115° apart) and 1 B at 1.56 to 1.57 Å", "C3, C4, C5, C6, C9 and C10": "1 F at 1.34 Å and 2 C at 1.38 to 1.40 Å", "H1 and H2": "1 C at 1.08 Å", "B": "3 C (2 at 1.56 and 1 at 1.57 Å)", "F1, F2, F3, F4, F5 and F6": "1 C at 1.34 Å"}, "lowest_mixture_of_other_formulas": [{"formula": "C", "share_of_atoms": 0.485}, {"formula": "CF4", "space_group": "C2/c", "share_of_atoms": 0.221, "formation_energy_eV_per_atom": -2.036, "structure_is_from": "the Materials Project"}, {"formula": "HF", "space_group": "Cmc2_1", "share_of_atoms": 0.176, "formation_energy_eV_per_atom": -1.678, "structure_is_from": "our own calculations"}, {"formula": "BF3", "space_group": "P2_1/c", "share_of_atoms": 0.118, "formation_energy_eV_per_atom": -3.015, "structure_is_from": "the Materials Project"}], "energy_above_that_mixture_meV_per_atom": 436}, "structure": {"cell": {"a": 8.301, "b": 17.738, "c": 10.4}, "sites": [["C", "4a", 0, 0, 0], ["C", "4a", 0, 0, 0.2744], ["C", "8b", 0.0149, 0.0972, 0.6109], ["C", "8b", 0.0169, 0.3329, 0.1641], ["C", "8b", 0.0442, 0.063, 0.2022], ["C", "8b", 0.0475, 0.0627, 0.0691], ["C", "8b", 0.0573, 0.4276, 0.997], ["C", "8b", 0.131, 0.2857, 0.1107], ["C", "8b", 0.1716, 0.3782, 0.945], ["C", "8b", 0.2084, 0.3094, 0], ["H", "4a", 0, 0, 0.8959], ["H", "8b", 0.1584, 0.2319, 0.1542], ["B", "4a", 0, 0, 0.4252], ["F", "8b", 0.0637, 0.1885, 0.7691], ["F", "8b", 0.0925, 0.1262, 0.2615], ["F", "8b", 0.1001, 0.1242, 0.0075], ["F", "8b", 0.1223, 0.0534, 0.6718], ["F", "8b", 0.1819, 0.2651, 0.4441], ["F", "8b", 0.2518, 0.3974, 0.8378]], "relaxed_in": "r²SCAN+rVV10", "before_relaxation": {"source": "a measured one from the Crystallography Open Database", "space_group": "Aea2", "cell": {"a": 8.926, "b": 17.704, "c": 10.453}, "sites": [["C", "4a", 0, 0, 0], ["C", "4a", 0, 0, 0.2713], ["C", "8b", 0.0153, 0.098, 0.6055], ["C", "8b", 0.0195, 0.3339, 0.1617], ["C", "8b", 0.049, 0.0615, 0.2], ["C", "8b", 0.0518, 0.0609, 0.0685], ["C", "8b", 0.053, 0.4278, 0.9938], ["C", "8b", 0.1323, 0.2895, 0.1138], ["C", "8b", 0.1664, 0.3806, 0.9465], ["C", "8b", 0.2052, 0.3136, 0.0053], ["H", "4a", 0, 0, 0.9111], ["H", "8b", 0.1587, 0.2444, 0.1536], ["B", "4a", 0, 0, 0.4209], ["F", "8b", 0.0571, 0.1885, 0.7655], ["F", "8b", 0.1006, 0.1233, 0.2606], ["F", "8b", 0.1091, 0.121, 0.0068], ["F", "8b", 0.1234, 0.0559, 0.6605], ["F", "8b", 0.1849, 0.2715, 0.4542], ["F", "8b", 0.2417, 0.4008, 0.8407]]}}, "measured": ["Measured at an unlisted temperature: a = 8.926 Å, b = 17.704 Å and c = 10.453 Å (Ullrich et al., Organometallics, 2010; COD 4066662). The relaxed volume is 7.3% smaller. In the measured cell, the relaxed fractional coordinates put every atom but H within 0.17 Å of its measured place, and every H within 0.23 Å. A measured place of H is often rough, above all where it was found with X-rays, which hardly see H and put it too near the atom that it is bonded to."], "notes_on_the_results": {"notes": ["DFT reaches this structure both by itself and after a learned potential has taken the relaxation's first steps. No distortion of lower symmetry was looked for, except any that an order of spins or orbitals brings, so the crystal may be unstable against one.", "Its volume ends 7% smaller and its cell's a ends 7% shorter than in the measured structure from which it began. The calculation leaves out thermal and zero-point expansion.", "The strongest bonds, judged by their lengths, form separate C₁₈H₃BF₁₂ groups, and the shortest contact between those is H–F at 2.25 Å. Between atoms other than H it is F–F at 2.75 Å.", "No moments survive from a start with parallel spins.", "The band gap is direct, at Γ."]}, "run_times": {"relaxation_and_ground_state": ["The learned potential PET-MAD, first guess at the structure, which DFT may not use (68 atoms): 25 s on 4 vCPUs (AMD EPYC).", "r²SCAN+rVV10 single point, 2 runs (68 atoms, 16 k-points, spin-polarised): 26 to 31 s each on 16 vCPUs (Intel Xeon).", "r²SCAN+rVV10 relaxation, 5 runs (68 atoms): from 10 s (8 k-points, 2 steps) to 48 s (16 k-points, 10 steps) on 16 vCPUs (Intel Xeon), summing to 2.6 min.", "r²SCAN+rVV10 single point with band energies, 2 runs (68 atoms, 16 k-points): 25 s (bands at 5 k-points) and 49 s (bands at 35 k-points) on 16 vCPUs (Intel Xeon).", "Together these used 79 vCPU-minutes."]}}